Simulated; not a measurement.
{"formula": "Rb2CeAcS4", "space_group": "P2/m", "property": "relaxed structure and formation energy", "method": {"name": "r²SCAN+rVV10", "program": "dft", "known_error": "On compounds with a large volume per atom in our tests, it missed measured formation enthalpies by 0.06 eV per atom and volumes by 1.7% on average."}, "notes": ["A learned potential took the relaxation's first steps, and DFT finished it. No distortion of lower symmetry was looked for, except any that an order of spins or orbitals brings, so the crystal may be unstable against one.", "The values with spin–orbit coupling rest on a further run, with no atom moved and the spins started along c. All the others leave it out.", "The hull is built from a list of measured and predicted phases of these elements, in the same method. Most of those were relaxed by a learned potential and then loosely by DFT, which in a few left the potential's cell as it was.", "A label such as Rb1 counts that element's sites, in the structure's order.", "The formation energy is relative to bcc Rb, fcc Ce, fcc Ac and orthorhombic S₈.", "Our list of phases has no other structure of this formula, so none was compared.", "r²SCAN leaves the 4f electron of trivalent Ce at the Fermi level, which can make an insulator a metal. A partly filled 4f shell has several states in r²SCAN, and a calculation can end in one that is up to 0.1 eV per atom above the lowest.", "Actinium has no stable isotope, so this crystal is radioactive.", "r²SCAN+rVV10 can choose the wrong magnetic order, or give one to a crystal that really has none.", "The moment on Ce is the spin alone, without the orbital moment, which opposes the spin and is usually larger."], "caution": "Some of these results are doubtful; see the notes after them.", "structure": {"cell": {"a": 7.52, "b": 4.341, "c": 8.014, "beta": 108.22}, "sites": [["Rb", "1a", 0, 0, 0], ["Rb", "1e", 0.5, 0.5, 0], ["Ce", "1f", 0, 0.5, 0.5], ["Ac", "1g", 0.5, 0, 0.5], ["S", "2m", 0.2248, 0, 0.7006], ["S", "2n", 0.2556, 0.5, 0.2948]], "relaxed_in": "r²SCAN+rVV10", "before_relaxation": {"source": "a calculated one from the Alexandria database", "space_group": "P2/m", "cell": {"a": 7.561, "b": 4.364, "c": 8.105, "beta": 108.1}, "sites": [["Rb", "1a", 0, 0, 0], ["Rb", "1e", 0.5, 0.5, 0], ["Ce", "1f", 0, 0.5, 0.5], ["Ac", "1g", 0.5, 0, 0.5], ["S", "2m", 0.223, 0, 0.6968], ["S", "2n", 0.2564, 0.5, 0.2982]]}}, "values": {"formation_energy_eV_per_atom": -2.149, "energy_above_hull_meV_per_atom": 7, "cohesive_energy_eV_per_atom": 4.92, "band_gap_eV": 0.96, "gap_is_direct": true, "least_direct_gap_eV": 0.96, "density_g_per_cm3": 4.45, "volume_Å3_per_atom": 31.06, "magnetic_order": "ferromagnetic", "kind_of_order_is_decided_in_this_method": false, "net_moment_μB_per_formula_unit": 1.0, "formation_energy_with_spin_orbit_eV_per_atom": -2.147, "band_gap_with_spin_orbit_eV": 0.9, "dimensions_of_bonding": 3, "is_polar": false, "nearest_neighbours_Å": {"Ce–S": 2.89, "Ac–S": 2.98, "Rb–S": 3.34}, "neighbours": {"Rb1": "6 S at 3.34 Å [RbS₆ octahedron, angles 78 to 102°]", "Rb2": "6 S (4 at 3.41 and 2 at 3.42 Å) [RbS₆ octahedron, angles 79 to 101°]", "Ce": "6 S (2 at 2.89 and 4 at 2.91 Å) [CeS₆ octahedron, angles 83 to 97°]", "Ac": "6 S (4 at 2.98 and 2 at 2.99 Å) [AcS₆ octahedron, angles 83 to 97°]", "S1": "2 Ce at 2.91 Å, 1 Ac at 2.99 Å and 3 Rb (1 at 3.34 and 2 at 3.41 Å)", "S2": "1 Ce at 2.89 Å, 2 Ac at 2.98 Å and 3 Rb (2 at 3.34 and 1 at 3.42 Å)"}, "lowest_mixture_of_other_formulas": [{"formula": "RbAcS2", "space_group": "R-3m", "share_of_atoms": 0.5, "formation_energy_eV_per_atom": -2.184, "structure_is_by_analogy": true}, {"formula": "RbCeS2", "space_group": "R-3m", "share_of_atoms": 0.5, "formation_energy_eV_per_atom": -2.128, "structure_is_from": "the Materials Project"}], "energy_above_that_mixture_meV_per_atom": 7}, "notes_on_the_results": {"notes": ["Another state ties with parallel spins, which are shown by convention.", "The lowest orders that were compared lie within 1 meV per magnetic atom of each other, so in this method the crystal would order only below about 10 K, if at all, unless other pairs of spins couple more strongly.", "Through its 6 S, Ce shares edges with 2 Ce and 4 Ac. Through its 6 S, Ac shares edges with 4 Ce and 2 Ac. That count leaves out Rb.", "The magnetic order is undecided, since the lowest states are too close to rank with confidence.", "The gap depends on the order: in r²SCAN+rVV10 and on the same k-points, another state, with opposed spins and no net moment, has a gap that is 0.10 eV wider.", "The band gap is direct, at the zone-boundary point k = (0, 0.5, 0.5). Both edges of the gap belong to the majority spin. The valence bands are as high at the zone-boundary point k = (0.5, 0.5, −0.5), to within 0.01 eV. Here k is in the reciprocal axes of the conventional cell.", "Beside the open 4f shell of trivalent Ce, the gap in r²SCAN+rVV10 usually opens at the 4f levels, and one of this size was typically a third of HSE06's in our tests."]}, "run_times": {"relaxation_and_ground_state": ["The learned potential PET-MAD, first guess at the structure, which DFT may not use (8 atoms): 10 s on 4 vCPUs (AMD EPYC).", "r²SCAN+rVV10 single point, 7 runs (8 atoms): from 29 s (50 k-points, light settings) to 84 s (60 k-points, spin-polarised, light settings) on 4 vCPUs, summing to 6.5 min.", "r²SCAN+rVV10 single point, 11 runs (spin-polarised): from 21 s (16 atoms, 3×3×3 k-mesh, light settings) to 73 s (16 atoms, 84 k-points) on 16 vCPUs, summing to 6.6 min.", "r²SCAN+rVV10 relaxation (8 atoms, 80 k-points, spin-polarised, 8 steps): 1.9 min on 16 vCPUs (Intel Xeon).", "r²SCAN+rVV10 single point with band energies, 2 runs (8 atoms, 168 k-points, spin-polarised): 54 s (bands at 162 k-points) and 55 s (bands at 34 k-points) on 16 vCPUs (Intel Xeon).", "r²SCAN+rVV10 single point with band energies (8 atoms, 50 k-points, bands at 15 k-points, spin-polarised): 2.9 min on 4 vCPUs (Intel Xeon).", "r²SCAN+rVV10+SOC single point with band energies (8 atoms, 50 k-points, bands at 15 k-points): 2.5 min on 16 vCPUs (Intel Xeon).", "Together these used 4.1 vCPU-hours."]}}